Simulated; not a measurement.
{"formula": "K6Na2MnW6O24·12H2O", "space_group": "R-3m", "property": "lattice thermal conductivity", "of": {"temperature_K": 300}, "method": {"name": "the phonons' Boltzmann equation with three-phonon, four-phonon and isotope scattering but none by spins, and wave-like tunnelling between branches, on forces from r²SCAN+U", "program": "The DFT code, phono3py 4.13 and FourPhonon 1.3, with our own scripts for the force constants", "known_error": "In our tests near 300 K, some in PBEsol, crystals that were too anharmonic for this method or had imaginary modes came out at 0.3 to 4 times the measured value."}, "notes": ["The forces are those of the ferromagnetic state that was calculated, at 0 K. Heat that the spins carry is left out, and so is their scattering of phonons. That scattering would lower the lattice's part, above all where the spins are disordered. In our test at 300 K, MnF₂, MnO and MnTe, and NiO and Fe₂O₃ with a U, came out at 0.7 to 1.4 times their measured conductivities, but Cr₂O₃ at 3.4 times.", "An element's sites are numbered in the order in which the structure lists them.", "Wavevectors q are in the reciprocal axes of the conventional cell.", "The values leave out spin–orbit coupling.", "The remaining notes are on the crystal's structure and ground state.", "In our tests on oxides, the gap in r²SCAN with a U missed measured ones by 0.5 eV on average, and was about as often too wide as too narrow.", "r²SCAN+U can choose the wrong magnetic order, or give one to a crystal that really has none."], "caution": "Some of these results are doubtful; see the notes after them.", "structure": {"cell": {"a": 13.043, "c": 18.267}, "sites": [["K", "18h", 0.1443, 0.8557, 0.1882], ["Na", "6c", 0, 0, 0.2661], ["Mn", "3a", 0, 0, 0], ["W", "18f", 0.2449, 0, 0], ["O", "18h", 0.0746, 0.9254, 0.0517], ["O", "18h", 0.0904, 0.9096, 0.33], ["O", "18h", 0.0884, 0.9116, 0.804], ["O", "18h", 0.1447, 0.8553, 0.945], ["O", "36i", 0.0226, 0.3895, 0.2656], ["H", "18h", 0.0985, 0.9015, 0.8556], ["H", "18h", 0.1261, 0.8739, 0.7774], ["H", "36i", 0.0442, 0.2077, 0.3575]], "relaxed_in": "r²SCAN+U (U = 1.7 eV on Mn and 3 eV on W)", "starting_structure": "a measured one from the Crystallography Open Database"}, "values": {"conductivity_W_per_m_K": null}, "ground_state": {"method": "r²SCAN+U", "program": "dft", "energy_above_hull_meV_per_atom": 0, "magnetic_order": "ferromagnetic", "kind_of_order_is_decided_in_this_method": false}, "notes_on_the_results": {"notes": ["The conductivity isn't settled, since the calculation gives its phonons a mean width of 12.1% of their frequencies, which is too wide for the method, whose limit is 8%. That width may be the method's error, since the crystal has stiff bonds, with phonons up to 3667 cm⁻¹, and where such bonds swing, as in a molecular ion, this method can overstate four-phonon scattering. Without four-phonon scattering, whose calculated rates are unsure once they are so high, the mean width would be 3.8%. The fitted force constants give no imaginary phonon.", "The solution itself came to 1.04 W/(m K), as a mean over directions. That and the figures below may be far off, and count as no values. In our tests, crystals that were too anharmonic mostly came out at 0.4 to 0.9 times their measured conductivities, but CuI at 4 times. The force constants were fitted to the forces in 24 randomly displaced supercells, with Born charges found by perturbation theory with PBEsol+U, on the crystal as relaxed in that, with a U of 3.9 eV on Mn and 6.2 eV on W.", "By direction, the solution came to 1.11 W/(m K) in the plane of a and b, and 0.91 along c.", "The heat capacity is 2.18 MJ/(m³ K). In displacements as large as classical thermal motion's, the cubic forces are 18% of the harmonic ones. The strongest bonds set that figure, which says little of a loosely held atom. Over all the modes, most of which carry little heat, the phonons' widths are on average 12.1% of their frequencies, and would be 3.8% without four-phonon scattering. Four-phonon collisions make 23% of the scattering of those that carry the heat.", "Half of the heat is carried by phonons below 25 cm⁻¹, and nine tenths below 122, in a spectrum that reaches 3667 and whose widest gap runs from 1682 to 3419. Half is carried by free paths of over 17 nm, in modes that hold 0.24% of the heat capacity. Half is carried by phonons that are faster than 1.8 km/s, and half by those that live longer than 9.1 ps. These medians follow whichever modes still carry the heat, so more scattering can raise them.", "By frequency, in steps of 25 cm⁻¹ from zero, the shares of the heat are 50, 33, 3, 3, 1, 1, 2, 2 and 1%, with 4% above 225. By branch, counted from the lowest at each wavevector, the first 6 carry 15, 35, 24, 8, 2 and 1%, and the other 219 together 16%.", "These are the 8 modes with the largest shares of the heat on this mesh of 225 wavevectors, each with its number of equivalent wavevectors, its frequency, speed and lifetime, and their joint share: branch 3 at q = (1/5, 0, 0), ×6, 22 cm⁻¹, 3.5 km/s, 15 ps, 10.3%; branch 2 at q = (1/5, 0, 0), ×6, 11 cm⁻¹, 1.8 km/s, 59 ps, 10.0%; branch 3 at q = (0, 1/5, 1/3), ×6, 29 cm⁻¹, 3.1 km/s, 9.7 ps, 4.7%; branch 2 at q = (1/5, 0, 1/3), ×6, 16 cm⁻¹, 1.9 km/s, 21 ps, 3.9%; branch 2 at q = (0, 1/5, 1/3), ×6, 16 cm⁻¹, 1.9 km/s, 19 ps, 3.5%; branch 3 at q = (0, 0, 1/3), ×2, 21 cm⁻¹, 3.3 km/s, 15 ps, 3.4%; branch 3 at q = (1/5, 0, 1/3), ×6, 30 cm⁻¹, 3.1 km/s, 6.8 ps, 3.4%; branch 1 at q = (1/5, 1/5, 1/3), ×12, 21 cm⁻¹, 1.8 km/s, 10 ps, 2.6%. The modes nearest Γ also stand for the longer waves that the mesh misses, so their shares, and those of the lowest frequencies, depend on the mesh. The four-phonon rates are sampled at random, so the lifetime and share of a mode that is scattered mostly that way can be far off.", "It would be 17% higher without four-phonon scattering, the same with one isotope of each element, and the same by relaxation times, which treat every collision as resisting the flow. Tunnelling between modes gives 62% of it, or 0.65 W/(m K), which is left out of the shares of the heat above. Our own correction for the longest sound waves, which phono3py's mesh samples poorly, gives 7% of the conductivity. In grains of 100 nm, whose walls scatter every phonon, it is 0.96 W/(m K), or 92% as much. That includes 0.65 W/(m K) of tunnelling, which was calculated again with the walls' scattering added to the modes' widths. Of the heat in those grains, tunnelling aside, half is carried below 29 cm⁻¹ and nine tenths below 163, and the lowest three branches carry 67%. With tunnelling, the conductivity within such a grain is 1.01 W/(m K) along a, 1.01 along b and 0.85 along c. Tunnelling isn't calculated again for the mean values without four-phonon scattering and with one isotope of each element, but is held at 0.65 W/(m K).", "By the fitted force constants, the lowest optical mode at Γ is 31 cm⁻¹, moving the atoms mostly perpendicular to c, with 70% of its kinetic energy on W and 26% on O (16% on O5); and the lowest mode of the waves that double the cell, at q = (1/2, 0, 1/2), is 22 cm⁻¹, moving the atoms mostly perpendicular to c, with 58% of its kinetic energy on W and 28% on O. Under 40 cm⁻¹ the fit can be off by tens of cm⁻¹, and can hide a weak instability. A mode can be low because its atoms are heavy, so these shares needn't show which atom is held most loosely.", "At 300 K its phonons are strongly damped. Heat then also shifts their frequencies, which is left out, and can change the value by a third or more. The widths and the four-phonon share may be too high, and the conductivity too low, since the crystal has stiff bonds, with phonons up to 3667 cm⁻¹, and where such bonds swing, as in a molecular ion, this method can overstate four-phonon scattering. Hydrogen's zero-point motion is large, and its effect on the force constants is left out. In our test, r²SCAN gave LiH 1.5 times its measured conductivity, and NaH 3 times a pressed pellet's.", "A separate calculation of its harmonic spectrum, by frozen waves, found no imaginary mode at its own wavevectors.", "The remaining notes are on the crystal's structure and ground state.", "The magnetic order is undecided, since the lowest states are too close to rank with confidence. The spins lie 9.7 Å or more apart and hardly couple, so they would be paramagnetic at all but the lowest temperatures."]}, "run_times": {"this_property": ["Drawing of randomly displaced supercells: 7 s on 4 vCPUs (AMD EPYC).", "r²SCAN+U single point, 7 runs (spin-polarised): from 4 s (300 atoms, 1 k-point) to 6 s (300 atoms, 2 k-points) on one H100 GPU, summing to 34 s.", "r²SCAN+U single point, 21 runs (spin-polarised): from 44 s (225 atoms, 2 k-points) to 11 min (375 atoms, 4 k-points) on 16 vCPUs, summing to 55 min.", "PBEsol+U single point, 2 runs (75 atoms, spin-polarised): 29 s (3×3×3 k-mesh) and 83 s (50 k-points) on 4 vCPUs (Intel Xeon 6975P-C).", "PBEsol+U relaxation (75 atoms, 3×3×3 k-mesh, spin-polarised, 8 steps): 7 s on one H100 GPU.", "PBEsol+U single point with band energies (75 atoms, 50 k-points, bands at 25 k-points, spin-polarised): 5 s on one H100 GPU.", "PBEsol+U single point with band energies (75 atoms, 50 k-points, bands at 8 k-points, spin-polarised): 47 s on 4 vCPUs (AMD EPYC 9R45).", "PBEsol+U DFPT permittivity and Born charges with their ground state (75 atoms, 3×3×3 k-mesh, further k-points of its own for the field's response, spin-polarised): 3.4 min on 16 vCPUs (Intel Xeon).", "phono3py and FourPhonon, phonon Boltzmann transport with three-phonon scattering and randomly sampled four-phonon processes, after a fit of force constants to given forces (75 atoms, 225 three-phonon q-points): 50 min on 32 vCPUs (AMD EPYC).", "Together these used 42 vCPU-hours and 46 s of an H100."]}}